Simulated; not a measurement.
{"material": "amorphous SiO₂/largely crystalline HfO₂ with an oxide layer of 75% Gd and 25% B", "family": "dipole layers between amorphous silica and largely crystalline hafnia", "design": {"dopant": "B", "codopant": "Gd", "share": 75}, "added_cations_1e14_per_cm2": {"B": 1.81, "Gd": 5.44}, "method": "Learned potentials made this structure. NEP89 quenched the two films, and PET-MAD relaxed them, and then, with every mass set to 25 u, melted the middle of the stack at 5000 K, held it at 3200 K for 4.5 ps, cooled it to 1400 K in 9 ps and then to 100 K, and relaxed it. r²SCAN in VASP at 420 eV (PAW, Γ point, dipole correction) then relaxed it for up to 12 steps, towards 0.12 eV/Å. Atoms tagged 0 stayed where the potentials put them, and those tagged 2 moved as one body. A threshold shift is the vacuum step of a blank, which is the same stack with a layer of HfO₂, less this stack's. The learned potential is poor for open 4f shells, so it melted Y in place of Gd, and only the DFT relaxation tells the two apart. There Gd is trivalent, with its 4f electrons held in the core, so their levels are left out of the gap. Our DFT code has no PAW file of Eu, Gd or Yb with 4f in the core, so VASP calculated these cells. The undoped ones are our DFT code's.", "check_against_measurements": "This method missed its check: for six elements, differences between mean shifts were 0.32 V off, where 0.25 was allowed and predicting no change gives 0.44. That supports a large change's direction, and not its size. The other quantities are unchecked. No measured shift was compared for B. Measured with Gd alone, in other stacks: about −0.35 V from a cap of unknown dose, though +0.11 V without the gate's silicon overlayer (Caraveo-Frescas et al., Applied Physics Letters, 2012).", "limits": "There is no silicon channel, gate metal or fixed charge, and the layer was put at the interface by hand. The potentials have no explicit long-range electrostatics. PET-MAD's energies favour large dipoles more than r²SCAN's do, so it probably exaggerates differences between layers. The slab's free faces can set its gap. The melt's height is fixed by an assumed volume for each oxide, which the added thickness mostly repeats.", "note": "This is one small glass. Its step scatters from glass to glass by 0.6 to 1.2 V, depending on the layer, so only the mean of many is a prediction. A state's shares are of its weight inside VASP's PAW spheres, and another division would give other shares.", "zero_of_the_shifts": "The blank only adds HfO₂ to HfO₂, which should shift nothing, yet its vacuum step lies 0.26 ± 0.05 V from that of the stack with no layer, for an unknown cause. So the zero of these shifts is unsure by about that much, and those from the blank were mostly more negative than the measured ones.", "threshold_shift_of_all_cells_V": {"mean": -0.361, "standard_error": 0.087, "cells": 128, "mean_from_the_stack_with_no_layer": -0.096}, "r2SCAN": {"vacuum_step_hafnia_less_silica_eV": -2.021, "slab_gap_eV": 3.803, "highest_filled_state_shares": {"O": 0.86, "Si": 0.01, "Hf": 0.03, "Gd": 0.1, "B": 0.0}, "lowest_empty_state_shares": {"O": 0.14, "Si": 0.0, "Hf": 0.86, "Gd": 0.0, "B": 0.0}, "threshold_shift_V": 0.377, "largest_force_left_eV_per_angstrom": 1.567, "dopants": {"B": {"effective_coordination_number": 2.85, "oxygen_bond_angstrom": 1.37, "share_of_its_oxygens_on_Si": 0.17, "share_of_its_oxygens_on_Hf": 0.5}, "Gd": {"effective_coordination_number": 4.84, "oxygen_bond_angstrom": 2.267, "share_of_its_oxygens_on_Si": 0.36, "share_of_its_oxygens_on_Hf": 0.5}}, "Si_O_Si_bridges": 44, "oxygens_on_one_Si": 8, "O_O_bonds": 0}, "structure_from_the_learned_potentials": {"cell_angstrom": [10.5, 10.5, 29.0], "elements": "O O O O O O Si Si Si O O O Si O Si Si Si Si O O O O O Si O O O Si O O Si O O O Si O O O Si O O Si O O O O O Si Si O Si O O O O O Si O O Si O Si O Si Si Si O O Si O O O O Hf Hf O Hf Hf O O Hf O O O Hf O O O O O O O Hf O Hf O O O O O Hf Hf O O O Hf Hf Hf O Hf O Hf O O O Hf O Hf O O O O O Hf O O O O O Hf O O Hf O Hf O O O Hf O O Hf Hf O O Gd O O B O O O O O Gd O Gd Gd Gd Gd O B O O", "tags": "11001100000011010001100001110101101101101100000100001011100001010101011112222112122221212122212121222122211211112112121221211112221211111111221211111111111111111111", "positions_angstrom": [[0.717, 5.454, 11.91], [3.074, 5.79, 10.641], [2.245, 6.961, 5.942], [9.739, 0.756, 5.155], [0.525, 1.415, 11.012], [6.464, 9.753, 10.386], [4.377, 3.445, 6.723], [8.325, 4.834, 6.503], [2.793, 5.748, 6.87], [3.972, 4.904, 6.091], [1.731, 2.239, 8.793], [9.006, 8.667, 5.483], [6.002, 0.704, 13.801], [2.324, 10.334, 11.91], [6.05, 4.673, 8.731], [3.938, 0.061, 11.813], [5.438, 9.182, 6.559], [8.047, 7.608, 6.28], [8.058, 1.578, 6.926], [2.25, 3.414, 11.242], [4.455, 7.976, 10.297], [2.16, 9.079, 7.692], [0.265, 2.458, 6.732], [9.608, 6.411, 8.514], [4.755, 3.789, 8.283], [6.948, 3.909, 9.866], [6.819, 7.618, 11.88], [0.821, 10.316, 11.215], [3.973, 8.956, 5.884], [8.645, 4.584, 11.878], [6.451, 1.424, 6.803], [8.026, 2.099, 11.597], [4.916, 3.455, 14.94], [10.213, 9.863, 7.362], [9.949, 4.969, 11.021], [10.455, 3.761, 10.058], [1.187, 9.284, 5.284], [5.55, 6.006, 9.411], [6.251, 3.594, 14.037], [9.506, 5.06, 7.616], [9.448, 6.193, 10.083], [2.309, 4.969, 11.81], [5.422, 9.258, 8.202], [1.712, 4.614, 7.342], [3.032, 2.526, 6.609], [6.487, 8.022, 6.153], [5.645, 2.652, 6.091], [4.051, 6.575, 9.636], [9.346, 2.083, 6.065], [3.34, 6.514, 8.182], [2.411, 8.58, 6.156], [6.914, 4.845, 7.35], [7.152, 10.196, 13.294], [8.411, 7.38, 7.889], [0.762, 9.517, 9.812], [4.727, 9.24, 12.344], [1.168, 2.697, 10.261], [0.404, 7.352, 8.285], [8.251, 6.157, 5.566], [1.647, 2.975, 7.364], [6.047, 0.08, 6.0], [5.711, 8.525, 11.226], [5.942, 1.275, 8.336], [7.42, 3.556, 11.392], [10.173, 9.781, 5.741], [5.522, 10.491, 9.277], [8.738, 3.546, 5.582], [4.252, 0.444, 10.237], [0.667, 8.96, 8.306], [6.175, 3.859, 12.433], [5.702, 6.044, 16.248], [4.678, 1.126, 12.874], [7.078, 4.862, 14.632], [1.965, 4.361, 22.313], [8.962, 4.355, 22.319], [0.213, 0.22, 22.021], [0.218, 6.944, 23.414], [6.954, 7.988, 19.75], [5.403, 9.238, 20.224], [7.216, 5.47, 22.034], [0.286, 8.246, 19.641], [7.216, 0.221, 22.028], [5.467, 5.801, 23.845], [0.197, 2.941, 21.83], [3.714, 1.692, 23.414], [1.612, 5.392, 16.477], [1.963, 0.552, 23.831], [0.755, 1.759, 17.688], [5.462, 2.989, 23.798], [3.747, 4.171, 18.085], [1.973, 8.244, 23.777], [3.732, 8.194, 21.826], [0.209, 1.693, 23.413], [2.057, 4.175, 20.133], [3.723, 6.946, 23.413], [10.276, 1.991, 14.927], [8.969, 8.242, 23.791], [5.411, 0.224, 15.246], [1.969, 5.805, 23.837], [1.957, 2.991, 23.78], [5.468, 9.606, 22.309], [2.0, 5.52, 18.422], [8.965, 0.546, 23.839], [3.718, 0.221, 22.019], [5.473, 8.243, 23.789], [8.047, 0.14, 18.596], [3.62, 2.884, 19.666], [5.468, 4.356, 22.322], [7.414, 6.482, 18.488], [5.508, 5.419, 18.339], [10.278, 6.691, 18.545], [7.286, 2.917, 19.731], [5.46, 0.546, 23.837], [8.997, 4.183, 20.103], [3.851, 8.412, 15.809], [7.212, 1.692, 23.421], [7.12, 4.032, 18.091], [8.964, 9.606, 22.312], [10.097, 9.822, 12.131], [8.971, 5.799, 23.843], [3.722, 2.942, 21.833], [9.366, 4.598, 16.297], [3.72, 5.468, 22.029], [2.062, 0.283, 18.53], [0.333, 4.118, 18.292], [6.511, 1.283, 19.051], [3.719, 1.496, 18.206], [8.956, 2.99, 23.797], [7.21, 2.939, 21.836], [1.966, 9.61, 22.306], [9.045, 1.62, 19.682], [0.214, 5.467, 22.028], [3.741, 8.005, 19.674], [1.925, 1.632, 20.053], [0.229, 2.712, 19.699], [5.437, 3.921, 20.115], [1.948, 6.99, 19.848], [6.875, 9.035, 18.003], [0.487, 3.376, 16.247], [2.038, 9.454, 20.174], [0.212, 8.192, 21.828], [7.22, 6.946, 23.42], [8.97, 5.182, 18.092], [7.222, 8.191, 21.831], [2.354, 3.114, 15.528], [3.392, 5.102, 15.271], [8.541, 0.628, 16.884], [2.974, 5.192, 13.23], [3.224, 9.251, 16.617], [9.373, 9.591, 14.59], [3.762, 6.62, 18.104], [8.825, 9.097, 20.046], [7.255, 7.235, 14.894], [2.416, 10.364, 16.301], [5.995, 8.674, 16.02], [0.357, 9.599, 18.171], [8.432, 8.344, 13.134], [9.04, 1.101, 13.222], [10.427, 0.069, 16.076], [3.891, 1.75, 16.02], [6.92, 2.076, 14.139], [6.719, 6.019, 15.26], [5.377, 6.683, 19.957], [3.442, 9.236, 18.018]]}, "structure_after_r2SCAN": {"cell_angstrom": [10.5, 10.5, 29.0], "elements": "O O O O O O Si Si Si O O O Si O Si Si Si Si O O O O O Si O O O Si O O Si O O O Si O O O Si O O Si O O O O O Si Si O Si O O O O O Si O O Si O Si O Si Si Si O O Si O O O O Hf Hf O Hf Hf O O Hf O O O Hf O O O O O O O Hf O Hf O O O O O Hf Hf O O O Hf Hf Hf O Hf O Hf O O O Hf O Hf O O O O O Hf O O O O O Hf O O Hf O Hf O O O Hf O O Hf Hf O O Gd O O B O O O O O Gd O Gd Gd Gd Gd O B O O", "tags": "11001100000011010001100001110101101101101100000100001011100001010101011112222112122221212122212121222122211211112112121221211112221211111111221211111111111111111111", "positions_angstrom": [[0.627, 5.384, 11.913], [2.968, 5.764, 10.601], [2.245, 6.961, 5.942], [9.739, 0.756, 5.155], [0.42, 1.37, 10.984], [6.393, 9.791, 10.414], [4.377, 3.445, 6.723], [8.325, 4.834, 6.503], [2.793, 5.748, 6.87], [3.972, 4.904, 6.091], [1.731, 2.239, 8.793], [9.006, 8.667, 5.483], [5.89, 0.819, 13.714], [2.266, 10.355, 11.904], [6.05, 4.673, 8.731], [3.872, 0.073, 11.745], [5.438, 9.182, 6.559], [8.047, 7.608, 6.28], [8.058, 1.578, 6.926], [2.158, 3.371, 11.258], [4.401, 7.961, 10.275], [2.16, 9.079, 7.692], [0.265, 2.458, 6.732], [9.608, 6.411, 8.514], [4.755, 3.789, 8.283], [7.02, 3.892, 9.76], [6.744, 7.61, 11.836], [0.778, 10.281, 11.22], [3.973, 8.956, 5.884], [8.581, 4.529, 11.838], [6.451, 1.424, 6.803], [7.906, 2.049, 11.435], [4.884, 3.466, 14.866], [10.213, 9.863, 7.362], [9.887, 4.909, 10.983], [10.39, 3.716, 10.011], [1.187, 9.284, 5.284], [5.518, 5.95, 9.494], [6.131, 3.632, 13.858], [9.506, 5.06, 7.616], [9.432, 6.189, 10.09], [2.238, 4.941, 11.785], [5.422, 9.258, 8.202], [1.712, 4.614, 7.342], [3.032, 2.526, 6.609], [6.487, 8.022, 6.153], [5.645, 2.652, 6.091], [4.016, 6.537, 9.65], [9.346, 2.083, 6.065], [3.34, 6.514, 8.182], [2.411, 8.58, 6.156], [6.914, 4.845, 7.35], [7.015, 10.168, 13.435], [8.411, 7.38, 7.889], [0.725, 9.489, 9.821], [4.623, 9.244, 12.309], [1.104, 2.654, 10.245], [0.404, 7.352, 8.285], [8.251, 6.157, 5.566], [1.647, 2.975, 7.364], [6.047, 0.08, 6.0], [5.628, 8.546, 11.217], [5.942, 1.275, 8.336], [7.342, 3.527, 11.298], [10.173, 9.781, 5.741], [5.477, 10.5, 9.26], [8.738, 3.546, 5.582], [4.155, 0.415, 10.159], [0.667, 8.96, 8.306], [6.049, 3.886, 12.25], [5.604, 5.752, 16.126], [4.627, 1.177, 12.714], [7.058, 4.871, 14.399], [1.828, 4.112, 22.088], [8.825, 4.105, 22.095], [0.076, -0.03, 21.797], [0.082, 6.695, 23.19], [6.822, 7.771, 19.518], [5.257, 8.978, 20.022], [7.079, 5.221, 21.81], [0.159, 8.052, 19.456], [7.079, -0.028, 21.804], [5.331, 5.551, 23.621], [0.061, 2.692, 21.606], [3.578, 1.442, 23.19], [1.426, 5.232, 16.326], [1.826, 0.302, 23.607], [0.697, 1.522, 17.441], [5.325, 2.74, 23.574], [3.832, 3.725, 17.714], [1.836, 7.995, 23.553], [3.595, 7.944, 21.601], [0.072, 1.443, 23.189], [1.936, 3.984, 19.869], [3.586, 6.697, 23.189], [10.142, 1.74, 14.762], [8.832, 7.992, 23.567], [5.342, 0.521, 15.205], [1.832, 5.555, 23.613], [1.82, 2.742, 23.556], [5.332, 9.357, 22.085], [1.634, 5.404, 18.278], [8.828, 0.297, 23.614], [3.581, -0.028, 21.795], [5.336, 7.993, 23.564], [8.094, -0.111, 18.412], [3.518, 2.676, 19.449], [5.331, 4.106, 22.097], [7.344, 6.23, 18.343], [5.404, 5.153, 18.083], [10.249, 6.411, 18.369], [7.186, 2.664, 19.522], [5.323, 0.297, 23.612], [8.868, 3.956, 19.902], [4.31, 8.549, 15.808], [7.075, 1.443, 23.197], [7.038, 3.768, 17.886], [8.827, 9.356, 22.088], [10.106, 9.702, 12.177], [8.834, 5.55, 23.618], [3.586, 2.693, 21.608], [9.241, 4.384, 16.077], [3.583, 5.219, 21.805], [1.971, 0.04, 18.35], [0.167, 3.855, 18.056], [6.533, 0.993, 18.842], [3.696, 1.143, 18.226], [8.819, 2.74, 23.572], [7.074, 2.69, 21.612], [1.83, 9.361, 22.081], [8.998, 1.423, 19.434], [0.078, 5.218, 21.804], [3.623, 7.704, 19.47], [1.798, 1.431, 19.851], [0.15, 2.489, 19.492], [5.333, 3.663, 19.92], [1.8, 6.818, 19.712], [6.894, 8.839, 17.857], [0.375, 3.161, 16.019], [1.841, 9.251, 19.989], [0.076, 7.942, 21.604], [7.084, 6.697, 23.196], [8.829, 4.942, 17.876], [7.085, 7.941, 21.606], [2.184, 3.014, 15.26], [3.325, 5.059, 15.241], [8.37, 0.174, 16.572], [2.905, 5.223, 13.188], [3.446, 9.18, 16.517], [9.083, 9.124, 14.608], [3.529, 6.21, 17.96], [8.73, 8.886, 19.902], [7.12, 7.152, 14.834], [2.528, 10.235, 16.186], [6.557, 9.146, 15.645], [0.174, 9.405, 17.976], [8.5, 7.869, 13.014], [8.854, 0.968, 13.009], [10.433, -0.22, 15.799], [3.81, 1.834, 16.067], [6.877, 2.163, 13.91], [6.6, 5.938, 15.148], [5.257, 6.46, 19.676], [3.263, 8.922, 17.907]]}, "run_times": ["melt and quench of 2 cells with the learned potential PET-MAD, 64 runs (164 atoms): 2,567 to 9,556 s each on 4 vCPUs (AMD EPYC, Intel Xeon).", "r²SCAN relaxation in VASP, 128 runs (164 atoms): 756 to 5,720 s each on 16 vCPUs (AMD EPYC, Intel Xeon).", "HSE06 single point in VASP, 4 runs (164 atoms): 1,456 to 2,248 s each on 16 vCPUs (AMD EPYC, Intel Xeon)."]}